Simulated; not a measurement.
{"step": "Ta((CH3)3CN)(NH2)* → Ta((CH3)3CN)(NH)* + H*", "face": "ε-TaN(10-11)", "about": "Part of a network of reactions for the thermal atomic layer deposition of TaN on itself. The slab was cut from the crystal at rev-vdW-DF2's lattice (a = 5.210, c = 2.913 Å), and is 9.2 Å thick, with its lowest 58% of atoms held and N outermost. In rev-vdW-DF2 it had the lowest surface energy of 12 endings with the film's own formula, of 4 low-index faces that aren't polar, each in its smallest cell. In rev-vdW-DF2's tests of this slab with Cl, CO and an adatom, a finer k-mesh than the energies' moved an energy of adsorption by up to 0.02 eV (0.7%), a wider cell (where the site was the same) by 0.006 eV (0.3%), and more held layers by 0.03 eV (1.1%), where the percentages are of those energies' mean size. Vibrations are taken on a rigid slab, so by the reduced mass the stretch of a bond to one of its N, other than H's, can be a quarter or more too low. The film is taken to be this form of the crystal, though it may grow in another, or be amorphous.", "method": "Plane-wave PAW DFT in our DFT code. rev-vdW-DF2 made the structures and vibrations, from starts that learned potentials proposed, and r²SCAN+rVV10, optB88-vdW and RPBE are single points on those structures. optB88-vdW is close kin to rev-vdW-DF2, so their agreement shows little, and RPBE has no dispersion, so it binds large fragments too weakly. A star marks what is adsorbed. Each fragment is alone in its cell on a clean face, where a film that grows is crowded and rough. Energies are electronic, with no zero-point energy unless they say so. The slab is Ta48N48, with its lowest 56 atoms held, in a cell of 1.12 nm² by 27.5 Å, with a dipole correction. Its k-mesh is 2×2 shifted for structures and 3×3 shifted for energies, which are extrapolated from a Gaussian smearing of 0.2 eV. Each energy had a search for lower electronic states. rev-vdW-DF2's also tested for a magnet, and the other methods have spin only where it found one. Wavenumbers are with the slab held still, so by the reduced mass the stretch of a bond to one of its atoms is too low, by up to about half where that atom is much the lighter. Reactants and products are each at their lowest found, and apart, from runs that aren't among those timed here. Atoms count as bonded within 1.22 times the sum of their covalent radii plus 0.1 Å, and hollows of different stacking aren't told apart.", "search": "The learned potential PET-MAD began 18 scans and 40 guesses with the bonds half made, and refined the lowest, which it also tried at 24 other places. Another learned potential climbed from 32 copies of the lowest tops. DFT tried 4 of the lowest paths, and a lower one may exist. Moves between sites and conformers are taken to be faster than the step. One calculator jumped between all these structures, which is the likely cause of any warning on its trajectory's energy.", "known_errors": ["Against 15 barriers of small molecules on Ru, Rh, Ir and NiAl, derived from measurements (three are those of functionals that match molecular beams, one of them RPBE), the mean absolute error was 0.41 eV (46% of the mean size) in rev-vdW-DF2, 0.50 (55%) in r²SCAN+rVV10, 0.35 (39%) in optB88-vdW and 0.16 (18%) in RPBE. On average rev-vdW-DF2 put the 7 from the gas 0.56 eV (77%) too low, the 5 splittings on the surface 0.29 eV (31%) too low and the 3 recombinations 0.28 eV (22%) too high. In rev-vdW-DF2, 29 differences between them of over 0.2 eV (0.87 on average) were 58% off, and 86% had the right sign. So rev-vdW-DF2 missed our pass mark (0.2 eV and 25%, with differences under 50% off and 85% right in sign). RPBE met it. Trends between faces are barely tested. No measured case had a halogen, a precursor or a large ligand, or was on Mo or a silicide.", "In all 26 whole reactions that were checked against tabulated enthalpies (of metal halides, carbonyls and RuO₄), all four methods put the way from the gaseous precursor to the film too far uphill, by a mean 1.6 to 1.9 eV a molecule (47% to 57% of the mean size). Their spread doesn't show this error, and how it's shared among the steps is unknown.", "A random 162 steps were searched again on PET-MAD alone, about three times as hard and from another seed. In rev-vdW-DF2 its top was over 0.1 eV lower (about 14% of a typical barrier) in 24, and that much higher in 11. Only 10 of the lower ones were converged saddles that lead to the products, and those were at most 0.5 eV lower.", "As a test of the program alone, VASP made r²SCAN+rVV10 single points on the same structures for 1099 steps of smaller fragments without spin. Its barriers differed from our DFT code's by a mean 0.004 eV (0.6% of their mean size), and by at most 0.03."], "outcome": "The top is a saddle that was converged on DFT's forces, with a negative curvature along its mode. DFT relaxations from its two sides gave the structures before and after it. Those could stop at 0.05 eV/Å, so either may be a shelf and no true minimum.", "top_above_the_reactants_eV": {"rev-vdW-DF2": 1.13, "r²SCAN+rVV10": 1.24, "optB88-vdW": 1.21, "RPBE": 1.09, "range": "0.15 eV, 13% of their mean size (0.11 eV without RPBE)"}, "reaction_energy_eV": {"rev-vdW-DF2": -0.67, "r²SCAN+rVV10": -0.69, "optB88-vdW": -0.68, "RPBE": -0.56, "range": "0.13 eV, 20% of their mean size (0.02 eV without RPBE)", "signs": "agree"}, "rates": {"about": "By transition-state theory, at kT/h over the highest in free energy of the top and the two sides, with no tunnelling, diffusion or count of equivalent paths. Where two fragments meet, a constant is per site, and is to be multiplied by both coverages. The adsorbate's atoms vibrate harmonically on a rigid slab, with imaginary modes and those under 50 cm⁻¹ raised to that, which understates the entropy of what is loosely bound.", "°C": [200, 300, 400], "forward": {"rev-vdW-DF2_zero_point_change_to_the_top_eV": -0.14, "rev-vdW-DF2_prefactor_over_the_top_at_300_°C_per_s": "8.3e+12", "log10_rate_constant_per_s": {"rev-vdW-DF2": [2.3, 4.2, 5.5], "r²SCAN+rVV10": [1.1, 3.2, 4.7], "optB88-vdW": [1.5, 3.5, 5.0], "RPBE": [2.8, 4.6, 5.9], "range": [1.7, 1.4, 1.2], "range_without_RPBE": [1.2, 1.0, 0.8]}}, "backward": {"rev-vdW-DF2_zero_point_change_to_the_top_eV": -0.02, "rev-vdW-DF2_prefactor_over_the_top_at_300_°C_per_s": "1.4e+13", "log10_rate_constant_per_s": {"rev-vdW-DF2": [-5.9, -2.5, -0.1], "r²SCAN+rVV10": [-7.2, -3.6, -1.1], "optB88-vdW": [-6.8, -3.2, -0.8], "RPBE": [-4.3, -1.2, 1.0], "range": [2.9, 2.4, 2.1], "range_without_RPBE": [1.3, 1.1, 1.0]}}}, "in_rev-vdW-DF2": {"apart": {"Ta((CH3)3CN)(NH2)*": "Ta to 1 N and 4 Ta; N to 1 Ta (×2)", "Ta((CH3)3CN)(NH)*": "Ta to 1 N and 4 Ta; N to 1 Ta (×2)", "H*": "H to 2 Ta"}, "along_the_path": {"before": {"eV_against_the_top_on_the_structures_mesh": -0.79, "parting_N16–H18_Å": 1.02, "bonded": "Ta to 2 N and 4 Ta; N to 1 Ta"}, "top": {"eV_against_the_top_on_the_structures_mesh": 0.0, "parting_N16–H18_Å": 1.41, "bonded": "Ta to 2 N and 4 Ta; N to 1 Ta"}, "after": {"eV_against_the_top_on_the_structures_mesh": -1.16, "parting_N16–H18_Å": 2.75, "bonded": "Ta to 2 N and 4 Ta; N to 1 Ta; H to 1 Ta"}}, "at_the_top": {"bonds_to_the_slab_Å": {"Ta1–N(s)": [2.14, 2.17], "Ta1–Ta(s)": [2.85, 3.08, 3.09, 3.45], "N15–Ta(s)": [2.03]}, "own_bonds_Å": {"C2–C6": 1.54, "C6–C7": 1.53, "C6–C11": 1.54, "Ta1–N15": 2.03, "C6–N15": 1.5, "Ta1–N16": 1.87, "Ta1–H18": 1.85}, "bader_charge_e": 0.12, "bader_charges_e": {"Ta1": 1.91, "C2": 0.01, "C6": 0.34, "C7": 0.01, "C11": 0.01, "N15": -1.32, "N16": -1.18}, "work_function_eV": {"clean": 4.28, "with_it": 3.94}, "d_band_centre_of_the_bonded_atoms_when_clean_eV": 0.95, "largest_move_of_a_slab_atom_Å": 0.19, "wavenumbers_cm-1": "1192i 54 62 72 102 120 148 165 195 201 235 242 265 292 306 358 388 484 512 515 592 671 767 775 899 900 920 931 932 1015 1016 1152 1198 1210 1339 1341 1370 1421 1427 1432 1446 1449 1461 1789 2924 2932 2940 2993 3000 3003 3011 3015 3023 3490", "structure_Å": "Ta1 0.00 0.00 1.11; C2 2.75 0.25 3.44; H3 3.22 0.03 4.41; H4 1.81 0.79 3.62; H5 3.42 0.89 2.85; C6 2.49 -1.07 2.68; C7 3.81 -1.81 2.50; H8 4.55 -1.18 1.98; H9 4.23 -2.08 3.48; H10 3.68 -2.74 1.92; C11 1.51 -1.96 3.46; H12 1.31 -2.89 2.90; H13 1.95 -2.24 4.44; H14 0.56 -1.44 3.65; N15 1.88 -0.73 1.35; N16 -0.67 0.90 2.60; H17 -1.07 1.60 3.22; H18 -0.17 1.77 1.62; Ta(s) -1.48 -0.14 -1.32; Ta(s) 0.46 -2.80 -0.86; Ta(s) 0.45 2.40 -0.76; N(s) 0.59 0.36 -0.92; Ta(s) 2.67 -0.20 -0.43; N(s) -1.00 -1.67 0.14"}}, "run_times": ["a search for a fragment's poses with the learned potential PET-MAD (114 atoms): 876 s on 16 vCPUs (AMD EPYC).", "a search for a step's saddles with the learned potential PET-MAD (114 atoms): 569 s on 16 vCPUs (AMD EPYC).", "rev-vdW-DF2 search for a saddle and its ends in our DFT code, with the learned potential PET-MAD choosing the steps, 2 runs (114 atoms): 1,186 to 1,483 s each on 16 vCPUs (AMD EPYC, Intel Xeon).", "rev-vdW-DF2 relaxation of a slab in our DFT code (96 atoms): 72 s on 16 vCPUs (AMD EPYC).", "rev-vdW-DF2 single point on a slab in our DFT code, with a search for lower electronic states, 3 runs (96 to 114 atoms): 88 to 1,404 s each on 16 vCPUs (AMD EPYC, Intel Xeon).", "r²SCAN+rVV10 single point on a slab in our DFT code, with a search for lower electronic states, 2 runs (96 to 114 atoms): 280 to 379 s each on 16 vCPUs (AMD EPYC, Intel Xeon).", "optB88-vdW single point on a slab in our DFT code, with a search for lower electronic states, 2 runs (96 to 114 atoms): 127 to 255 s each on 16 vCPUs (Intel Xeon).", "RPBE single point on a slab in our DFT code, with a search for lower electronic states, 2 runs (96 to 114 atoms): 103 to 327 s each on 16 vCPUs (Intel Xeon).", "searches for saddles and their ends with a learned potential, and not DFT (114 atoms): 10 s on one shared H100.", "rev-vdW-DF2 force constants of an adsorbate by finite differences in our DFT code, 3 runs (114 atoms): 935 to 1,172 s each on 16 vCPUs (AMD EPYC)."]}